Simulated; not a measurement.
{"formula": "La9ScSn2", "space_group": "P4/mmm", "property": "relaxed structure and formation energy", "method": {"name": "r²SCAN", "program": "dft", "known_error": "On alloys and other crystals with few anions or none in our tests, it missed measured formation enthalpies by 0.05 eV per atom and volumes by 1.5% on average. Its competing phases and elements may have used any of our builds. Put on one zero, their energies agreed within 0.13 meV per atom in nine of ten, but about one magnetic run in fifty ended in another state."}, "notes": ["A learned potential took the relaxation's first steps, and DFT finished it. No distortion of lower symmetry was looked for, except any that an order of spins or orbitals brings, so the crystal may be unstable against one.", "The values with spin–orbit coupling rest on a further run, with no atom moved and the spins started along c. All the others leave it out.", "The hull is built from a list of measured and predicted phases of these elements, in the same method. Most of those were relaxed by a learned potential and then loosely by DFT, which in a few left the potential's cell as it was.", "In our tests the cohesive energies of 22 transition metals missed by 0.4 eV per atom on average, and a compound carries its elements' errors in proportion.", "The states at the Fermi level are averaged over about 0.1 eV.", "A label such as La1 counts that element's sites, in the structure's order.", "The formation energy is relative to double hcp La, hcp Sc (ferromagnetic in r²SCAN, unlike the real metal; the moments lower that metal by about 40 meV per Sc atom) and grey Sn.", "Our list of phases has no other structure of this formula, so none was compared.", "r²SCAN puts grey tin, the reference for Sn, about 0.1 eV per atom too far below white tin, the metal (against the real difference in Mehl et al., arXiv:2010.07168). So a metal's formation energy can be about 0.1 eV too high for each Sn atom, as our fit to measured intermetallics also finds, with a wide scatter. That changes its energy above the hull only where elemental Sn is a competing phase."], "caution": "Some of these results are doubtful; see the notes after them.", "structure": {"cell": {"a": 5.075, "c": 15.405}, "sites": [["La", "1a", 0, 0, 0], ["La", "2e", 0, 0.5, 0.5], ["La", "2g", 0, 0, 0.3331], ["La", "4i", 0, 0.5, 0.1707], ["Sc", "1c", 0.5, 0.5, 0], ["Sn", "2h", 0.5, 0.5, 0.3368]], "relaxed_in": "r²SCAN", "before_relaxation": {"source": "a calculated one from the Alexandria database", "space_group": "P4/mmm", "cell": {"a": 5.055, "c": 15.291}, "sites": [["La", "1a", 0, 0, 0], ["La", "2e", 0, 0.5, 0.5], ["La", "2g", 0, 0, 0.3347], ["La", "4i", 0, 0.5, 0.1701], ["Sc", "1c", 0.5, 0.5, 0], ["Sn", "2h", 0.5, 0.5, 0.3359]]}}, "values": {"formation_energy_eV_per_atom": -0.336, "energy_above_hull_meV_per_atom": 44, "cohesive_energy_eV_per_atom": 4.16, "band_gap_eV": 0.0, "states_at_fermi_level_per_eV_per_atom": 1.09, "unenhanced_sommerfeld_coefficient_mJ_per_K2_per_mol_of_atoms": 2.57, "density_g_per_cm3": 6.41, "volume_Å3_per_atom": 33.07, "magnetic_order": "antiferromagnetic", "kind_of_order_is_decided_in_this_method": true, "net_moment_μB_per_formula_unit": 0.0, "formation_energy_with_spin_orbit_eV_per_atom": -0.335, "band_gap_with_spin_orbit_eV": 0.0, "states_at_fermi_level_with_spin_orbit_per_eV_per_atom": 1.09, "dimensions_of_bonding": 3, "is_polar": false, "nearest_neighbours_Å": {"La–La": 3.56, "La–Sn": 3.57, "La–Sc": 3.59}, "neighbours": {"La1": "4 Sc at 3.59 Å and 8 La at 3.65 Å [cuboctahedron]", "La2": "4 Sn at 3.57 Å and 8 La (4 at 3.59 and 4 at 3.61 Å)", "La3": "8 La (4 at 3.56 and 4 at 3.61 Å) and 4 Sn at 3.59 Å [cuboctahedron]", "La4": "8 La (2 at 3.56, 4 at 3.59 and 2 at 3.65 Å), 2 Sn at 3.60 Å and 2 Sc at 3.65 Å [cuboctahedron]", "Sc": "12 La (4 at 3.59 and 8 at 3.65 Å) [cuboctahedron]", "Sn": "12 La (4 at 3.57, 4 at 3.59 and 4 at 3.60 Å) [cuboctahedron]"}, "energy_above_that_mixture_meV_per_atom": 44}, "notes_on_the_results": {"notes": ["DFT often gives a metal weak moments that the real one lacks, so this one's may not be real."]}, "run_times": {"relaxation_and_ground_state": ["The learned potential PET-MAD, first guess at the structure, which DFT may not use (12 atoms): 14 s on 4 vCPUs (AMD EPYC).", "r²SCAN single point, 13 runs (12 atoms): from 15 s (100 k-points, light settings) to 75 s (256 k-points) on 4 vCPUs, summing to 9.4 min.", "r²SCAN single point, 6 runs (spin-polarised): from 19 s (24 atoms, 75 k-points, light settings) to 2.2 min (24 atoms, 128 k-points) on 16 vCPUs (AMD EPYC), summing to 4.8 min.", "r²SCAN relaxation, 3 runs (128 k-points, spin-polarised): from 76 s (12 atoms, 6 steps) to 4.2 min (24 atoms, 4 steps) on 16 vCPUs (AMD EPYC), summing to 7.2 min.", "r²SCAN single point with band energies (24 atoms, 128 k-points, bands at 57 k-points, spin-polarised): 3.0 min on 16 vCPUs (AMD EPYC).", "r²SCAN single point with density of states (24 atoms, 32 k-points, 256-point k-mesh for the density of states, spin-polarised): 92 s on 16 vCPUs (AMD EPYC).", "r²SCAN+SOC single point with density of states (24 atoms, 32 k-points, 256-point k-mesh for the density of states): 6.5 min on 16 vCPUs (AMD EPYC).", "Together these used 6.7 vCPU-hours."]}}